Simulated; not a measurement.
{"formula": "Ag8GeTe6", "space_group": "P1", "property": "relaxed structure and formation energy", "method": {"name": "r²SCAN+rVV10", "program": "dft"}, "notes": ["The values with spin–orbit coupling rest on a further run, with no atom moved. All the others leave it out.", "The hull is built from a list of measured and predicted phases of these elements, in the same method. Most of those were relaxed by a learned potential and then loosely by DFT, which in a few left the potential's cell as it was.", "In our tests the cohesive energies of 22 transition metals missed by 0.4 eV per atom on average, and a compound carries its elements' errors in proportion.", "A label such as Ag1 counts that element's sites, in the structure's order.", "The formation energy is relative to fcc Ag, diamond Ge and trigonal Te.", "r²SCAN+rVV10 puts Cu's and Ag's filled d levels too high, so such a compound's gap is typically 0.6 to 1.1 eV too narrow, and can close."], "caution": "Some of these results are doubtful; see the notes after them.", "structure": {"cell": {"a": 8.279, "b": 8.101, "c": 8.146, "alpha": 61.36, "beta": 59.11, "gamma": 60.18}, "sites": [["Ag", "1a", 0, 0, 0], ["Ag", "1a", 0.2374, 0.577, 0.1898], ["Ag", "1a", 0.191, 0.0556, 0.1966], ["Ag", "1a", 0.3389, 0.3334, 0.5807], ["Ag", "1a", 0.6003, 0.1093, 0.2827], ["Ag", "1a", 0.4205, 0.8904, 0.8638], ["Ag", "1a", 0.8539, 0.1222, 0.5802], ["Ag", "1a", 0.9506, 0.4316, 0.5761], ["Ge", "1a", 0.7753, 0.5856, 0.1141], ["Te", "1a", 0.155, 0.4516, 0.9784], ["Te", "1a", 0.2351, 0.0495, 0.5925], ["Te", "1a", 0.6507, 0.4659, 0.9713], ["Te", "1a", 0.6274, -0.029, 0.9899], ["Te", "1a", 0.5954, 0.5098, 0.4954], ["Te", "1a", 0.9321, 0.8402, 0.4111]], "relaxed_in": "r²SCAN+rVV10", "before_relaxation": {"source": "a calculated one from the Materials Project", "space_group": "P1", "cell": {"a": 8.154, "b": 8.167, "c": 8.302, "alpha": 61.77, "beta": 62.09, "gamma": 63.62}, "sites": [["Ag", "1a", 0, 0, 0], ["Ag", "1a", 0.0457, 0.3717, 0.3486], ["Ag", "1a", 0.1977, 0.2026, 0.0328], ["Ag", "1a", 0.2487, 0.6204, 0.5564], ["Ag", "1a", 0.3357, 0.0044, 0.3636], ["Ag", "1a", 0.5644, 0.8734, 0.6083], ["Ag", "1a", 0.6466, 0.207, 0.5578], ["Ag", "1a", 0.9055, 0.5449, 0.6437], ["Ge", "1a", 0.7243, 0.7216, 0.0441], ["Te", "1a", 0.1051, 0.6131, 0.9511], ["Te", "1a", 0.2294, 0.2028, 0.6323], ["Te", "1a", 0.5709, 0.5642, 0.9633], ["Te", "1a", 0.6169, 0.0994, 0.9557], ["Te", "1a", 0.6372, 0.6029, 0.4246], ["Te", "1a", 0.9749, 0.9503, 0.3708]]}}, "values": {"formation_energy_eV_per_atom": -0.062, "energy_above_hull_meV_per_atom": 14, "cohesive_energy_eV_per_atom": 3.02, "band_gap_eV": 0.42, "gap_is_direct": false, "least_direct_gap_eV": 0.43, "density_g_per_cm3": 7.28, "volume_Å3_per_atom": 25.86, "magnetic_order": "none", "formation_energy_with_spin_orbit_eV_per_atom": -0.055, "band_gap_with_spin_orbit_eV": 0.37, "least_direct_gap_with_spin_orbit_eV": 0.37, "dimensions_of_bonding": 3, "is_polar": true, "nearest_neighbours_Å": {"Ge–Te": 2.54, "Ag–Te": 2.75}, "neighbours": {"Ag1": "4 Te (2 at 2.80, 1 at 3.25 and 1 at 3.41 Å) and 5 Ag (4 at 2.84 to 3.06 and 1 at 3.57 Å) [1 more Te at 4.03 Å]", "Ag2": "3 Te (1 at 2.80, 1 at 2.81 and 1 at 2.83 Å) and 5 Ag at 2.91 to 3.50 Å", "Ag3": "4 Te (3 at 2.76 to 2.96 and 1 at 3.40 Å) and 3 Ag (1 at 2.90, 1 at 3.00 and 1 at 3.04 Å) [AgTe₄, with angles of 86 to 137°]", "Ag4": "3 Te (1 at 2.75, 1 at 2.78 and 1 at 3.19 Å) and 4 Ag at 2.92 to 3.15 Å", "Ag5": "4 Te (1 at 2.84, 2 at 2.86 and 1 at 2.96 Å) and 3 Ag (1 at 2.87, 1 at 2.97 and 1 at 3.50 Å) [AgTe₄, with angles of 88 to 128°]", "Ag6": "3 Te (1 at 2.77, 1 at 2.82 and 1 at 2.92 Å) and 4 Ag at 2.84 to 3.15 Å", "Ag7": "4 Te at 2.77 to 2.96 Å and 2 Ag at 2.97 and 3.00 Å [AgTe₄, with angles of 100 to 122°]", "Ag8": "4 Te at 2.80 to 3.04 Å and 4 Ag (3 at 2.91 to 2.97 and 1 at 3.57 Å)", "Ge": "4 Te at 2.54 to 2.59 Å [GeTe₄ tetrahedron, angles 102 to 118°]", "Te1": "1 Ge at 2.54 Å and 3 Ag (1 at 2.77, 1 at 2.83 and 1 at 3.19 Å)", "Te2": "7 Ag (6 at 2.77 to 2.96 and 1 at 3.40 Å)", "Te3": "1 Ge at 2.58 Å and 5 Ag (4 at 2.81 to 2.93 and 1 at 3.41 Å)", "Te4": "1 Ge at 2.59 Å and 5 Ag at 2.82 to 3.25 Å", "Te5": "1 Ge at 2.56 Å and 3 Ag (1 at 2.75, 1 at 2.77 and 1 at 3.04 Å)", "Te6": "6 Ag at 2.76 to 2.87 Å"}, "shortest_distances_of_other_pairs_Å": {"Ag–Ge": 3.6}, "lowest_mixture_of_other_formulas": [{"formula": "Ag2Te", "space_group": "P2_1/c", "share_of_atoms": 0.8, "formation_energy_eV_per_atom": -0.081, "structure_is_from": "the Materials Project"}, {"formula": "GeTe", "space_group": "R-3m", "share_of_atoms": 0.133, "formation_energy_eV_per_atom": -0.069, "structure_is_from": "Alexandria"}, {"formula": "Te", "share_of_atoms": 0.067}], "energy_above_that_mixture_meV_per_atom": 12}, "measured": ["Measured on Ag8GeTe6 (F-43m): density 7.31 g/cm³ (theoretical density from X-ray cell).", "Measured on Ag8GeTe6 (F-43m): density 7.22 g/cm³ (298 K, directly measured density).", "Measured on Ag8GeTe6 (γ, F-43m): formation enthalpy -221 kJ/mol (298 K, EMF).", "Measured on Ag8GeTe6 (F-43m): formation enthalpy -217.5 kJ/mol (EMF with solid Ag+ electrolyte).", "Measured on Ag8GeTe6 (F-43m): formation enthalpy -217.5 kJ/mol, or -0.1503 eV/atom (EMF with solid Ag+ electrolyte).", "Measured on Ag8GeTe6 (F-43m): optical gap 0.43 eV (293 K, absorption edge).", "Measured on Ag8GeTe6 (F-43m): optical gap 0.47 eV (295 K, absorption edge)."], "notes_on_the_results": {"notes": ["DFT reaches this structure both by itself and after a learned potential has taken the relaxation's first steps. No distortion of lower symmetry was looked for, except any that an order of spins or orbitals brings, so the crystal may be unstable against one.", "With a gap as narrow as this crystal's, r²SCAN+rVV10 can put the wrong valley lowest, as it does in Ge.", "The crystal's relaxation moved far from the starting structure.", "Through its 3 to 4 Te, each Ag shares a face with 0 to 1 Ag, edges with 0 to 3 Ag and 0 to 1 Ge, and corners with 10 to 14 Ag (Ag–Te–Ag 60 to 167°) and 0 to 2 Ge. Through its 4 Te, Ge shares an edge with 1 Ag, and corners with 14 Ag.", "The crystal lies 14 meV per atom above another structure of this formula, one built by analogy with a form of Ag₈GeS₆, in space group Pna2_1. That structure has a formation energy of −0.076 eV per atom and 25.4 Å³ per atom, and is listed with 60 atoms in its primitive cell. On its own mesh of k-points, that structure's gap is zero in r²SCAN+rVV10.", "No moments survive from a start with parallel spins.", "The band gap is indirect, from a point near k = (0.14, 0.05, 0.05) to Γ. At their nearest, the two edges' k-points lie 0.11 Å⁻¹ apart. The least direct gap lies at Γ. Here k is in the reciprocal axes of the conventional cell.", "Spin–orbit coupling changes the gap by at most a third, and on average narrows the direct gaps by under a third of the least one, so the bands are taken not to be inverted by it. Its band edges weren't searched for again with spin–orbit coupling, so its gap with that may be too wide."], "on_the_method": {"known_error": "On compounds with a large volume per atom in our tests, it missed measured formation enthalpies by 0.06 eV per atom and volumes by 1.7% on average. Its competing phases and elements may have used any of our builds. Put on one zero, their energies agreed within 0.13 meV per atom in nine of ten, but about one magnetic run in fifty ended in another state."}}, "run_times": {"relaxation_and_ground_state": ["The learned potential PET-MAD, first guess at the structure, which DFT may not use (15 atoms): 11 s on 4 vCPUs (AMD EPYC).", "r²SCAN+rVV10 single point, 5 runs (15 atoms): from 19 s (3×3×3 k-mesh, spin-polarised) to 55 s (192 k-points) on 16 vCPUs, summing to 2.8 min.", "r²SCAN+rVV10 single point (15 atoms, 3×3×3 k-mesh): 39 s on 4 vCPUs (Intel Xeon).", "r²SCAN+rVV10 relaxation, 2 runs (15 atoms, 48 k-points): 65 s (10 steps) and 99 s (9 steps) on 16 vCPUs (Intel Xeon).", "r²SCAN+rVV10 single point with band energies, 2 runs (15 atoms, 4×4×4 k-mesh): 31 s (bands at 22 k-points) and 1.9 min (bands at 228 k-points) on 16 vCPUs (Intel Xeon).", "r²SCAN+rVV10+SOC single point with band energies (15 atoms, 3×3×3 k-mesh, bands at 14 k-points): 40 s on 16 vCPUs (Intel Xeon).", "Together these used 2.4 vCPU-hours."]}}